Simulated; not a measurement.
{"formula": "BaYF5", "space_group": "P2_1/m", "property": "spin–orbit splittings at the band edges", "method": {"name": "r²SCAN with spin–orbit coupling", "program": "dft", "known_error": "In our tests on 11 semiconductors with no atom heavier than tellurium, r²SCAN's split-off energies were typically 5% under the measured ones (in Carrier and Wei, arXiv:cond-mat/0403409), while its gaps are usually too narrow, and its spin splittings have had only one test against measurement (Sakano et al., arXiv:1205.3005)."}, "notes": ["The bands, and so the gap, were made self-consistent with spin–orbit coupling, with no atom moved.", "The crystal has an inversion, which with time reversal keeps every level twofold, so no band's spins are split.", "Coordinates of k are in the reciprocal axes of the conventional cell.", "The remaining notes are on the crystal's structure and ground state.", "The gap of a halide in r²SCAN is typically 25 to 35% too narrow, by our tests."], "values": {"r²SCAN_gap_without_the_coupling_eV": 7.47, "r²SCAN_gap_with_the_coupling_eV": 7.46, "valence_top_at": "zone-boundary point k = (0.5, 0, 0)", "conduction_bottom_at": "Γ", "valence_spin_splitting_meV": 0, "valence_spin_splitting_coefficient_α_eV_Å": 0, "conduction_spin_splitting_meV": 0, "conduction_spin_splitting_coefficient_α_eV_Å": 0}, "structure": {"cell": {"a": 7.56, "b": 7.556, "c": 7.975, "beta": 91.12}, "sites": [["Ba", "2e", 0.1406, 0.25, 0.0343], ["Ba", "2e", 0.6675, 0.25, 0.763], ["Y", "2e", 0.2127, 0.25, 0.5203], ["Y", "2e", 0.6883, 0.25, 0.2419], ["F", "2e", 0.0225, 0.25, 0.723], ["F", "2e", 0.4843, 0.25, 0.047], ["F", "2e", 0.5146, 0.25, 0.4604], ["F", "2e", 0.9342, 0.25, 0.3895], ["F", "4f", 0.1783, 0.5844, 0.9559], ["F", "4f", 0.2322, 0.0616, 0.316], ["F", "4f", 0.3405, 0.0462, 0.6904]], "relaxed_in": "r²SCAN", "starting_structure": "a calculated one from the Alexandria database"}, "ground_state": {"method": "r²SCAN", "program": "dft", "energy_above_hull_meV_per_atom": 62, "magnetic_order": "none"}, "notes_on_the_results": {"notes": ["Without the coupling, neither edge is a threefold level that lies clear of the other bands, so no split-off energy is given.", "The remaining notes are on the crystal's structure and ground state.", "Another structure of this formula, one from the Materials Project in space group C2/c, lies 54 meV per atom below the crystal."]}, "run_times": {"this_property": ["r²SCAN+SOC single point with band energies (28 atoms, 3×3×3 k-mesh, with a search for the band edges over many further k-points): 26 s on 16 vCPUs (AMD EPYC)."]}}